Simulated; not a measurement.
{"kind": "a ferroelectric domain wall in a random alloy", "material": "Al₀.₅₀₀Mg₀.₂₅₀Ti₀.₂₅₀N", "phase": "wurtzite (P6₃mc), whose non-polar parent has flat hexagonal layers. That phase is assumed, and needn't be the stable one, nor switch in practice", "condition": "on its own relaxed lattice", "wall": "180° wall on (10-10), the zigzag inversion boundary IDB*", "method": "Plane-wave PAW DFT at 0 K, with no applied field and no zero-point energy, in the DFT code, whose builds are named with the runs below. The main method is r²SCAN+rVV10, on whose forces the structures were relaxed. The periodic cell has 216 sites and two walls, and is 25 Å long. It holds one random arrangement (number 1), with the guests spread evenly over the planes, and its lattice is the single domain's, relaxed in the host's shape. The wall's energy is the mean of four walls, from two cells in which the domains have changed places, so that the alloy's local preference for either domain cancels. One wall was then put at four places, 2.8 Å apart, which climbing elastic bands join, with the wall held flat, so that all the rows of atoms in one plane reverse together. A wall that moves row by row meets lower barriers. The learned potential PET-MAD proposed starts and steps. It relaxed 6 shaken copies of each single domain, 11 of each place of the wall and several starting paths for each band, and DFT tried the lowest. A copy of a single domain in which a row had reversed wasn't counted, though in a rich alloy one can be lower. The values in r²SCAN, PBEsol, LDA and HSE06 are single points on the main method's structures, stretched as each one's lattice of the pure host is, which tend to agree better than separate relaxations would. In a rich alloy the pure host's stretch leaves the other methods under stress. The DFT code's energies are on a shifted 2×2×1 k-mesh, at a cutoff of 540 eV (510 in HSE06). Its search for lower electronic states was on for each of those points, which were closed shells, without spin.", "numerical_checks": "One arrangement in a small cell is only a sample. Along one series of AlScN the wall's energy strayed from a smooth trend by up to about 20%. Barriers hold only for the cell that is named, since in AlN eight lone defects' effects on one changed by 100% of their mean size, on average, in a cell of twice the area.", "series": ["The 180° wall on (10-10), the zigzag inversion boundary IDB*, in AlN alloyed with Mg and Ti in the ratio 1:1, in arrangement 1, changing the share of its Al that is replaced", "The 180° wall on (10-10), the zigzag inversion boundary IDB*, in AlN with about 50% of its Al replaced, in arrangement 1, changing the guests"], "lab_check": "No measured barrier or binding energy was found, nor any directly measured wall energy, so those are unchecked. The main method met five of six marks on walls' structure and gap, which were set beforehand. At GaN's (10-10) wall one domain's Ga layers lie 7.5 pm along c from the other's N layers, against a measured 8 ± 1 (7% less), and the wall expands by 4.7 pm, against 0 ± 4, which is the miss (1.7% of the planes' spacing; Labat et al., doi:10.1021/acsnano.5b03857). That plane is lower than (11-20), as is seen. The gap there is unchanged within 0.4%, where luminescence suggests a fall of 0.55% (arXiv:1607.04036). That met its mark only barely, so small changes of a gap shouldn't be trusted. In GaN with 31% Sc, the steps between facing columns are 2% larger for the metals, and 15% smaller for N, than those imaged in a film that its authors modelled at that share (arXiv:2312.08645).", "wall_energy_mJ_per_m2": {"r²SCAN+rVV10": 170, "r²SCAN": 162, "PBEsol": 158, "LDA": 166, "HSE06": 159}, "mean_barrier_of_the_three_steps_in_both_directions_mJ_per_m2": {"r²SCAN+rVV10": 279, "r²SCAN": 278, "PBEsol": 252, "LDA": 262, "HSE06": 273}, "agreement": "The methods agree on the sign of the wall's energy, and span 7% of the largest value. The methods agree on the sign of the mean barrier to one step of the wall, and span 10% of the largest value.", "frame": "The wall lies in the xy plane, with the domain A above it and B below, and a step moves it upwards, so that B grows. From the non-polar parent, A's cations are shifted against its anions towards +x, and B's towards −x, and at a 90° wall both towards +z as well. A row is a line of atoms along x.", "steps": [{"band": 1, "cations_in_the_rows_that_reverse": {"Mg": 3, "Al": 6, "Ti": 3}, "barrier_upwards_and_downwards_eV": {"r²SCAN+rVV10": [1.754, 1.841], "r²SCAN": [1.762, 1.847], "PBEsol": [1.601, 1.659], "LDA": [1.621, 1.697], "HSE06": [1.752, 1.803]}}, {"band": 2, "cations_in_the_rows_that_reverse": {"Al": 6, "Mg": 3, "Ti": 3}, "barrier_upwards_and_downwards_eV": {"r²SCAN+rVV10": [1.761, 1.72], "r²SCAN": [1.769, 1.725], "PBEsol": [1.629, 1.561], "LDA": [1.651, 1.597], "HSE06": [1.736, 1.677]}}, {"band": 3, "cations_in_the_rows_that_reverse": {"Al": 6, "Mg": 2, "Ti": 2}, "barrier_upwards_and_downwards_eV": {"r²SCAN+rVV10": [1.386, 1.627], "r²SCAN": [1.377, 1.626], "PBEsol": [1.232, 1.489], "LDA": [1.29, 1.534], "HSE06": [1.308, 1.587]}}], "in_r²SCAN+rVV10": {"lattice_Å": {"a": 3.234, "c": 4.982}, "shift_between_the_domains_as_a_share_of_the_pure_host's": 0.907, "wall's_area_in_the_cell_Å2": 96.7, "pure_host's_wall_energy_mJ_per_m2": 257, "bonds_and_charges": {"about": "An ion's neighbours are the counter-ions within 1.27 times the mean of its three shortest bonds.", "in_a_single_domain": {"Al": {"ions_by_number_of_neighbours": {"4": 54}, "shortest_mean_longest_bond_Å": [1.763, 1.903, 2.01], "least_and_most_Bader_charge": [2.49, 2.5]}, "N": {"least_and_most_Bader_charge": [-2.5, -1.72]}, "Mg": {"ions_by_number_of_neighbours": {"4": 27}, "shortest_mean_longest_bond_Å": [1.942, 2.061, 2.171], "least_and_most_Bader_charge": [1.69, 1.7]}, "Ti": {"ions_by_number_of_neighbours": {"4": 27}, "shortest_mean_longest_bond_Å": [1.772, 1.931, 2.067], "least_and_most_Bader_charge": [2.01, 2.07]}}, "within_2.9_Å_of_the_walls": {"Al": {"ions_by_number_of_neighbours": {"4": 24}, "shortest_mean_longest_bond_Å": [1.763, 1.9, 2.001], "least_and_most_Bader_charge": [2.49, 2.5]}, "N": {"least_and_most_Bader_charge": [-2.5, -1.71]}, "Mg": {"ions_by_number_of_neighbours": {"4": 11, "5": 1}, "shortest_mean_longest_bond_Å": [1.929, 2.073, 2.521], "least_and_most_Bader_charge": [1.69, 1.71]}, "Ti": {"ions_by_number_of_neighbours": {"4": 11, "5": 1}, "shortest_mean_longest_bond_Å": [1.814, 1.938, 2.298], "least_and_most_Bader_charge": [2.03, 2.08]}}}}, "gap_on_the_k-mesh,_which_misses_Γ,_in_a_single_domain_and_with_the_walls_eV": {"r²SCAN+rVV10": [1.69, 1.55], "HSE06": [2.58, 2.45]}, "structure_in_r²SCAN+rVV10": {"about": "The atoms within 2.9 Å of the plane where the domains were joined, in Å.", "cell": [[9.964, 0.0, 0.0], [0.0, 9.702, 0.0], [-0.009, 1.583, 25.278]], "atoms": ["Mg -0.237 6.425 -1.884", "N 2.799 6.606 -1.827", "Al -0.258 -0.059 -1.917", "N 2.609 -0.068 -1.906", "Ti -0.279 3.272 -1.886", "N 2.783 3.150 -1.942", "Al 4.630 6.415 -1.857", "N 7.621 6.426 -1.877", "Mg 4.678 -0.011 -1.876", "N 7.737 0.013 -1.865", "Al 4.665 3.213 -1.802", "N 7.703 3.237 -1.909", "Al 2.104 8.061 -0.986", "N 0.150 8.169 -0.862", "Ti 2.197 1.564 -1.014", "N 0.263 1.577 -1.141", "Mg 2.275 4.881 -0.930", "N 0.109 4.711 -0.852", "Ti 7.309 8.035 -0.970", "N 5.360 7.955 -0.926", "Al 7.143 1.642 -0.947", "N 5.303 1.687 -1.049", "Al 7.136 4.814 -0.993", "N 5.204 4.835 -0.979", "Al 0.312 8.063 0.983", "N 2.302 8.039 0.965", "Mg 0.074 1.625 0.962", "N 2.292 1.494 0.889", "Al 0.367 4.820 1.010", "N 2.197 4.967 1.052", "Ti 5.207 8.047 0.971", "N 7.183 8.121 1.035", "Mg 5.258 1.680 0.949", "N 7.519 1.597 0.920", "Al 5.246 4.766 0.936", "N 7.231 4.812 0.921", "Ti 2.680 9.702 1.899", "N -0.223 9.519 1.987", "Mg 2.787 3.265 1.916", "N -0.247 3.370 1.973", "Al 2.804 6.414 1.892", "N -0.365 6.469 1.724", "Al 7.891 9.748 1.873", "N 4.661 9.627 1.928", "Al 7.837 3.217 1.911", "N 4.777 3.324 1.836", "Ti 7.757 6.387 1.843", "N 4.801 6.430 1.872"]}, "run_times": ["r²SCAN+rVV10 relaxation of the unit cell, with starts or steps proposed by the learned potential PET-MAD, and its Berry phases (4 atoms): 26 s on 8 vCPUs (AMD EPYC).", "r²SCAN+rVV10 relaxations and elastic bands of a clean wall in the DFT code, with starts or steps proposed by the learned potential PET-MAD (36 atoms): 259 s on 8 vCPUs (AMD EPYC).", "r²SCAN+rVV10 single points, with a search for lower electronic states (36 atoms): 39 s on 8 vCPUs (AMD EPYC).", "r²SCAN+rVV10 relaxations of the alloy's two single domains, in the DFT code, with starts or steps proposed by the learned potential PET-MAD (216 atoms): 349 s on 16 vCPUs (AMD EPYC).", "r²SCAN+rVV10 relaxations of the alloy with the wall at one place, in the DFT code, with starts or steps proposed by the learned potential PET-MAD, 5 runs (216 atoms): 364 to 999 s each on 16 vCPUs (AMD EPYC, Intel Xeon).", "r²SCAN+rVV10 elastic bands of one step of the wall, in the DFT code, with starts or steps proposed by the learned potential PET-MAD, 3 runs (216 atoms): 2,113 to 5,615 s each on 16 vCPUs (AMD EPYC).", "r²SCAN+rVV10 single points, with a search for lower electronic states (216 atoms): 1,654 s on 16 vCPUs (AMD EPYC).", "r²SCAN relaxation of the unit cell, with starts or steps proposed by the learned potential PET-MAD, and its Berry phases (4 atoms): 22 s on 8 vCPUs (AMD EPYC).", "r²SCAN single points, with a search for lower electronic states (216 atoms): 1,649 s on 16 vCPUs (AMD EPYC).", "PBEsol relaxation of the unit cell, with starts or steps proposed by the learned potential PET-MAD, and its Berry phases (4 atoms): 20 s on 8 vCPUs (AMD EPYC).", "PBEsol single points, with a search for lower electronic states (216 atoms): 436 s on 16 vCPUs (AMD EPYC).", "LDA relaxation of the unit cell, with starts or steps proposed by the learned potential PET-MAD, and its Berry phases (4 atoms): 17 s on 8 vCPUs (AMD EPYC).", "LDA single points, with a search for lower electronic states (216 atoms): 462 s on 16 vCPUs (AMD EPYC).", "HSE06 relaxation of the unit cell, with starts or steps proposed by the learned potential PET-MAD (4 atoms): 19 s on 8 vCPUs (AMD EPYC).", "HSE06 single points, with a search for lower electronic states (216 atoms): 183 s on one H200."]}